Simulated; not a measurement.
{"formula": "Mg2Rh2P", "space_group": "P4/mbm", "property": "Bader charges", "method": {"name": "r²SCAN, with Bader's analysis of the density", "program": "our DFT code", "known_error": "In our tests on over 100 crystals, our DFT code's and VASP's mean charges of an element differed by 0.01 e in the median, and by about 0.3 e at most, in perchlorates, where our DFT code's match a calculation with all the electrons."}, "notes": ["A Bader charge is not an oxidation state: in a salt it's usually smaller, and in an alloy it also counts how the atoms share the space.", "Our own script averages the atoms' charges, and gives any maximum of the density on a bond between two like atoms of a non-metal or metalloid to those atoms.", "Electrons between the atoms, as in an electride, count as an atom's unless the density has a maximum there."], "structure": {"cell": {"a": 6.053, "c": 4.291}, "sites": [["Mg", "4g", 0.1625, 0.6625, 0], ["Rh", "4h", 0.3412, 0.8412, 0.5], ["P", "2b", 0, 0, 0.5]], "relaxed_in": "r²SCAN", "starting_structure": "a calculated one from the Alexandria database"}, "values": {"mean_charges_e": {"Mg": 1.58, "Rh": -1.33, "P": -0.49}, "mean_basin_volumes_Å3": {"Mg": 6.0, "Rh": 23.9, "P": 18.8}}, "ground_state": {"method": "r²SCAN", "program": "our DFT code", "energy_above_hull_meV_per_atom": 67, "magnetic_order": "none"}, "run_times": {"this_property": ["Our DFT code, r²SCAN single point with Bader charges (10 atoms, 512 k-points): 37 s on 4 vCPUs (AMD EPYC)."]}}